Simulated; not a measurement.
{"formula": "Cs2NaNbF6", "space_group": "Fm-3m", "property": "refractive index and optical absorption", "method": {"name": "r²SCAN by independent particles, moved to HSE06's gap, without excitons, local fields, phonons or spin–orbit coupling", "program": "dft", "known_error": "We have no test on magnets, and in our tests on 54 other crystals with direct gaps over 1.2 eV, it missed the refractive index measured below the gap by 3% on average."}, "notes": ["The onsets share the error of HSE06's gap. In our one test on a magnet of a 4d or 5d metal HSE06's gap was about 2 eV wider than the measured one, and in 44 magnetic insulators of 3d metals it missed by 0.7 eV on average.", "The remaining notes are on the crystal's structure and ground state.", "r²SCAN can choose the wrong magnetic order, or give one to a crystal that really has none."], "caution": "Some of these results are doubtful; see the notes after them.", "structure": {"cell": {"a": 8.883}, "sites": [["Cs", "8c", 0.25, 0.25, 0.25], ["Na", "4a", 0, 0, 0], ["Nb", "4b", 0.5, 0.5, 0.5], ["F", "24e", 0.2637, 0, 0]], "relaxed_in": "r²SCAN", "starting_structure": "a calculated one from the Alexandria database"}, "values": {"refractive_index_at_long_wavelengths": 1.55, "electronic_permittivity": 2.39, "refractive_index_at_589_nm": 1.56, "abbe_number": null, "onset_of_direct_absorption_at_1_per_μm_eV": 4.14, "onset_above_band_gap_eV": 1.85, "onset_of_direct_absorption_at_10_per_μm_eV": 8.22, "direct_absorption_at_589_nm_per_μm": 0, "efficiency_of_an_ideal_solar_cell_0.5_μm_thick_by_direct_absorption_percent": 0.0}, "ground_state": {"method": "r²SCAN", "program": "dft", "energy_above_hull_meV_per_atom": 17, "magnetic_order": "antiferromagnetic", "kind_of_order_is_decided_in_this_method": false}, "notes_on_the_results": {"notes": ["Every transition is moved up by 1.47 eV, which makes the least direct gap 2.31 eV, as in HSE06. That is also its band gap, to within 0.02 eV.", "The transition across r²SCAN's least direct gap is forbidden or nearly so: its Kane energy 2|p|²/m is under 0.01 eV. No transition at that point up to 3.0 eV higher has a mean Kane energy of 1 eV.", "Direct absorption that is under 1 per μm, but can still matter in a thick piece, begins at the least direct gap of 2.31 eV.", "The polarisations' onsets lie close together: their spread, from where one reaches 1 per μm to where all do, is 0.02 eV.", "Up to 9 eV, the mean ε₂, smoothed by 0.1 eV, has a peak of 1.1 at 8.6 eV.", "The mean index rises by 0.0075 from 656 to 486 nm, for an Abbe number of 74.0, which doesn't count, since the crystal absorbs at or near those wavelengths.", "Sunlight (AM1.5G) offers 9.1 mA/cm² above the band gap of 2.29 eV, of which a film 500 nm thick on a mirror, with no reflection at its front, absorbs 0.0. With only the radiative loss of a perfect absorber with that gap, a film's efficiency would be 0.0%. That is as uncertain as the absorption near the edge.", "The shift exceeds the gap that it corrects, so the strength of the absorption near the edge is uncertain. Where that absorption is strong, the index is uncertain too, even at long wavelengths. In a magnet one shift for all transitions is crude, and those within an ion's own shell, which colour many such crystals, are missing. Its magnetic order, with its orbitals, has less symmetry than the given structure, and so adds to any difference between polarisations. Domains, or warmth, would average that part out.", "The remaining notes are on the crystal's structure and ground state.", "The magnetic order is undecided, since the lowest states are too close to rank with confidence.", "In its magnetic order, a distortion strains the crystal by up to 1.4% and shifts atoms by up to 0.03 Å, which is averaged out in the structure that is given.", "Without a U, the gap in r²SCAN of a compound with moments on an open d shell can be several times too narrow."]}, "run_times": {"this_property": ["HSE06 single point (20 atoms, 32 k-points, spin-polarised): 47 s on 16 vCPUs (Intel Xeon).", "r²SCAN single point with independent-particle optics (20 atoms, 100 k-points, 50-point k-mesh for the optics, 162 bands, k·p interpolation between the k-points, spin-polarised): 32 s on 16 vCPUs (Intel Xeon).", "r²SCAN single point with independent-particle optics (20 atoms, 100 k-points, 1 k-point for the optics, 38 empty bands, spin-polarised): 31 s on 16 vCPUs (Intel Xeon).", "Together these used 29 vCPU-minutes."]}}